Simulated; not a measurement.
{"formula": "Fe2NbIn", "space_group": "P4/mmm", "property": "magnetic ground state among collinear orders", "method": {"name": "r²SCAN", "program": "dft", "known_error": "On metals of V to Ni other than oxides and halides in our tests, it told rightly whether a magnet has a net moment or is an antiferromagnet in 82 of 96, made strong magnets' net moments 14% too large on average, and gave moments to 13 of 22 that have no magnetic order. Its competing phases and elements may have used any of our builds. Put on one zero, their energies agreed within 0.13 meV per atom in nine of ten, but about one magnetic run in fifty ended in another state."}, "notes": ["The moments are spins alone, and a site's is that within a sphere whose radius is about 0.4 of its atom's shortest bond.", "r²SCAN puts the magnetic metals Cr, Fe and Co too low in energy beside many of their compounds, so one that has been made can seem unstable, most of all where that element is among its competing phases.", "Plain r²SCAN's moments in the antiferromagnetic metals that we tested were about right where the measured ones are large, but 1 to 2 μB too high where those are about 2 μB or less. Plain r²SCAN also gives moments, small or large, to many metals that have no magnetic order."], "caution": "Some of these results are doubtful; see the notes after them.", "values": {"magnetic_order": "antiferromagnetic", "kind_of_order_is_decided_in_this_method": true, "net_moment_μB_per_formula_unit": 0.0, "site_moments_μB": {"Fe": [2.54, -2.54]}, "list_of_orders": [{"order": "the ground state's order (spins opposed in none of the Fe–Fe pairs at 3.07 Å and all at 3.27 Å)", "energy_meV_per_magnetic_atom": -205}, {"order": "spins opposed in half of the Fe–Fe pairs at 3.07 Å and none at 3.27 Å", "energy_meV_per_magnetic_atom": -84}, {"order": "spins opposed in all of the Fe–Fe pairs at 3.07 Å and none at 3.27 Å", "energy_meV_per_magnetic_atom": -79}, {"order": "spins opposed in half of the Fe–Fe pairs at 3.07 Å and all at 3.27 Å", "energy_meV_per_magnetic_atom": -45}, {"order": "parallel spins on Fe with Nb opposed", "energy_meV_per_magnetic_atom": 0}]}, "structure": {"cell": {"a": 4.336, "c": 3.267}, "sites": [["Nb", "1a", 0, 0, 0], ["Fe", "2e", 0, 0.5, 0.5], ["In", "1c", 0.5, 0.5, 0]], "relaxed_in": "r²SCAN", "starting_structure": "a guess, made by putting other elements into a known structure and scaling its cell"}, "ground_state": {"method": "r²SCAN", "program": "dft", "energy_above_hull_meV_per_atom": 148}, "notes_on_the_results": {"notes": ["By their coarse meshes of k-points, the list's energies can be several meV off.", "Spins are parallel out to 3.07 Å, and opposed in all of the Fe–Fe pairs at 3.27 Å and in none at 4.34 Å. The spins form alternating (001) layers, 3.3 Å apart.", "This is the lowest state found from 17 collinear starts. The list's distances and energies, per Fe, are from rougher runs with fewer k-points, on one structure close to the final one. With the two compared states relaxed and with the full k-points, this state lies 179 meV per Fe below the state whose large Fe spins are parallel. The list leaves out further states, from +137 up."]}}